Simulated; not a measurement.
{"material": "amorphous SiO₂/largely crystalline HfO₂ with an oxide layer of 75% Eu and 25% La", "family": "dipole layers between amorphous silica and largely crystalline hafnia", "design": {"dopant": "Eu", "codopant": "La", "share": 25}, "added_cations_1e14_per_cm2": {"Eu": 5.44, "La": 1.81}, "method": "Learned potentials made this structure. NEP89 quenched the two films, and PET-MAD relaxed them, and then, with every mass set to 25 u, melted the middle of the stack at 5000 K, held it at 3200 K for 4.5 ps, cooled it to 1400 K in 9 ps and then to 100 K, and relaxed it. r²SCAN in VASP at 420 eV (PAW, Γ point, dipole correction) then relaxed it for up to 12 steps, towards 0.12 eV/Å. Atoms tagged 0 stayed where the potentials put them, and those tagged 2 moved as one body. A threshold shift is the vacuum step of a blank, which is the same stack with a layer of HfO₂, less this stack's. The learned potential is poor for open 4f shells, so it melted Y in place of Eu, and only the DFT relaxation tells the two apart. There Eu is trivalent, with its 4f electrons held in the core, so their levels are left out of the gap. Our DFT code has no PAW file of Eu, Gd or Yb with 4f in the core, so VASP calculated these cells. The undoped ones are our DFT code's.", "check_against_measurements": "This method missed its check: for six elements, differences between mean shifts were 0.32 V off, where 0.25 was allowed and predicting no change gives 0.44. That supports a large change's direction, and not its size. The other quantities are unchecked. No measured shift was compared for Eu.", "limits": "There is no silicon channel, gate metal or fixed charge, and the layer was put at the interface by hand. The potentials have no explicit long-range electrostatics. PET-MAD's energies favour large dipoles more than r²SCAN's do, so it probably exaggerates differences between layers. The slab's free faces can set its gap. The melt's height is fixed by an assumed volume for each oxide, which the added thickness mostly repeats.", "note": "This is one small glass. Its step scatters from glass to glass by 0.6 to 1.2 V, depending on the layer, so only the mean of many is a prediction. A state's shares are of its weight inside VASP's PAW spheres, and another division would give other shares.", "zero_of_the_shifts": "The blank only adds HfO₂ to HfO₂, which should shift nothing, yet its vacuum step lies 0.26 ± 0.05 V from that of the stack with no layer, for an unknown cause. So the zero of these shifts is unsure by about that much, and those from the blank were mostly more negative than the measured ones.", "threshold_shift_of_all_cells_V": {"mean": -0.453, "standard_error": 0.068, "cells": 128, "mean_from_the_stack_with_no_layer": -0.188}, "r2SCAN": {"vacuum_step_hafnia_less_silica_eV": -0.146, "slab_gap_eV": 3.913, "highest_filled_state_shares": {"O": 0.94, "Si": 0.0, "Hf": 0.06, "La": 0.0, "Eu": 0.0}, "lowest_empty_state_shares": {"O": 0.26, "Si": 0.09, "Hf": 0.23, "La": 0.12, "Eu": 0.29}, "threshold_shift_V": -0.86, "largest_force_left_eV_per_angstrom": 0.161, "dopants": {"Eu": {"effective_coordination_number": 5.61, "oxygen_bond_angstrom": 2.325, "share_of_its_oxygens_on_Si": 0.38, "share_of_its_oxygens_on_Hf": 0.71}, "La": {"effective_coordination_number": 4.91, "oxygen_bond_angstrom": 2.446, "share_of_its_oxygens_on_Si": 0.45, "share_of_its_oxygens_on_Hf": 0.64}}, "Si_O_Si_bridges": 42, "oxygens_on_one_Si": 12, "O_O_bonds": 0}, "structure_from_the_learned_potentials": {"cell_angstrom": [10.5, 10.5, 29.0], "elements": "O Si O Si O O O O O O Si O Si O O O O Si O Si O O O Si O O Si O O O O Si Si Si O O Si O Si O O O O O O O Si Si Si O Si O Si Si O Si O O O O Si O Si Si O O O O O O Si O O Hf O O Hf Hf Hf Hf O Hf O O Hf O Hf Hf Hf Hf O Hf O O O Hf O O Hf Hf O O O O O O O O O O O Hf Hf O O O O O Hf O Hf Hf O Hf Hf O O O Hf O O O O O O O Hf O O O O O O O O La O Eu Eu Eu O La O O Eu O O O O O O O Eu Eu", "tags": "01110011101001001010010001100110000011100011000111010000011110111111101121121222211212222111122112211222212212121121222121121112222112111112121111111111111111111111", "positions_angstrom": [[3.092, 1.121, 7.428], [1.659, 8.626, 16.738], [4.976, 6.191, 9.927], [6.39, 9.171, 10.785], [2.183, 6.984, 5.637], [3.866, 6.94, 7.678], [1.693, 2.684, 8.64], [10.485, 7.294, 10.291], [0.428, 7.846, 15.989], [9.058, 6.115, 8.346], [2.469, 1.58, 11.075], [5.565, 9.463, 7.27], [1.804, 0.98, 8.394], [0.261, 4.736, 9.541], [3.583, 2.873, 5.614], [0.832, 9.074, 6.276], [8.55, 1.352, 10.335], [8.568, 6.41, 6.836], [2.018, 0.486, 9.903], [7.041, 9.083, 7.832], [3.903, 4.361, 7.911], [9.578, 8.353, 12.582], [1.005, 6.893, 7.949], [4.42, 4.039, 6.397], [9.868, 6.897, 5.947], [5.824, 7.912, 11.582], [5.492, 1.464, 10.604], [9.535, 0.22, 5.268], [8.294, 2.97, 7.897], [6.443, 1.707, 11.944], [5.347, 10.365, 10.37], [8.001, 0.454, 5.8], [0.483, 0.132, 6.002], [3.167, 1.306, 5.823], [6.786, 10.088, 5.062], [8.024, 4.979, 6.213], [2.263, 7.398, 13.1], [0.951, 6.468, 12.61], [8.765, 4.309, 12.067], [7.524, 7.674, 7.078], [7.779, 2.079, 5.622], [0.487, 0.898, 7.449], [7.125, 8.792, 9.4], [7.715, 4.017, 13.26], [7.997, 10.326, 7.33], [5.934, 3.531, 6.604], [3.774, 6.914, 6.033], [7.899, 2.66, 9.493], [1.656, 3.934, 9.634], [1.72, 8.878, 13.428], [7.532, 3.424, 6.546], [3.334, 7.311, 11.867], [3.947, 5.738, 8.784], [5.308, 9.598, 5.673], [4.627, 8.132, 5.322], [0.841, 7.464, 6.425], [4.285, 0.281, 5.256], [6.291, 2.274, 9.438], [7.442, 9.871, 11.811], [8.638, 1.027, 13.246], [7.951, 0.931, 11.806], [4.343, 5.45, 5.569], [10.485, 6.266, 9.057], [4.794, 6.641, 11.515], [8.22, 3.826, 10.574], [8.976, 5.893, 11.888], [1.784, 3.103, 11.064], [2.666, 5.224, 9.71], [8.58, 2.039, 17.016], [1.712, 0.873, 5.191], [10.075, 7.062, 11.847], [4.025, 2.041, 10.846], [3.782, 3.108, 21.931], [9.21, 6.875, 19.815], [2.162, 4.609, 20.225], [8.983, 8.354, 23.885], [7.051, 8.802, 17.192], [10.28, 3.103, 23.514], [2.368, 8.355, 22.413], [5.032, 3.103, 23.515], [6.503, 10.103, 22.123], [10.204, 0.856, 17.341], [2.149, 1.004, 12.489], [9.032, 6.602, 21.928], [8.913, 10.123, 19.898], [8.982, 1.356, 23.885], [10.279, 6.602, 23.513], [10.281, 10.102, 23.514], [7.616, 1.353, 22.41], [1.195, 2.87, 19.64], [6.046, 7.086, 16.571], [6.368, 2.159, 16.92], [7.877, 8.973, 15.33], [9.032, 10.102, 21.928], [3.734, 8.356, 23.889], [7.163, 5.408, 17.186], [8.72, 9.913, 17.901], [3.733, 4.86, 23.889], [2.367, 4.856, 22.414], [2.484, 6.285, 19.127], [0.73, 3.863, 15.433], [0.924, 4.853, 23.936], [3.733, 1.356, 23.888], [8.983, 4.855, 23.886], [1.254, 6.605, 22.125], [6.248, 0.126, 16.648], [9.033, 3.104, 21.927], [6.176, 8.352, 23.933], [10.336, 0.669, 15.394], [6.505, 3.103, 22.125], [4.634, 6.187, 18.985], [5.031, 10.102, 23.515], [2.792, 3.004, 16.437], [10.089, 1.337, 19.522], [6.175, 1.353, 23.936], [3.093, 8.144, 20.082], [1.254, 3.104, 22.126], [1.254, 10.105, 22.125], [7.618, 4.853, 22.41], [7.495, 8.3, 20.294], [2.366, 1.355, 22.414], [5.128, 7.654, 20.091], [2.479, 4.922, 17.426], [7.616, 8.354, 22.41], [2.864, 10.49, 14.122], [8.02, 5.001, 20.299], [2.601, 1.741, 14.987], [3.782, 10.104, 21.93], [5.03, 6.602, 23.514], [6.503, 6.603, 22.123], [3.783, 6.606, 21.93], [5.397, 9.001, 18.695], [10.101, 3.885, 18.847], [0.925, 8.354, 23.938], [8.231, 7.0, 18.023], [1.137, 9.759, 17.814], [8.429, 3.129, 19.625], [3.612, 4.149, 14.926], [2.634, 7.499, 17.406], [0.925, 1.353, 23.938], [7.637, 1.317, 20.277], [6.175, 4.852, 23.936], [4.359, 2.123, 17.387], [0.47, 6.412, 18.857], [8.697, 4.886, 16.103], [1.782, 4.169, 13.407], [5.076, 5.425, 12.505], [9.131, 2.837, 14.779], [9.916, 9.195, 14.467], [5.666, 3.868, 13.893], [2.793, 6.572, 14.375], [3.318, 10.43, 18.766], [6.964, 3.635, 18.295], [6.695, 2.164, 14.963], [4.027, 6.112, 16.137], [2.724, 9.499, 15.886], [4.7, 10.241, 13.7], [5.828, 4.452, 16.046], [10.082, 3.615, 12.739], [1.46, 2.088, 17.768], [10.11, 8.581, 20.11], [2.38, 1.37, 20.258], [0.164, 5.529, 16.828], [6.65, 0.024, 14.366]]}, "structure_after_r2SCAN": {"cell_angstrom": [10.5, 10.5, 29.0], "elements": "O Si O Si O O O O O O Si O Si O O O O Si O Si O O O Si O O Si O O O O Si Si Si O O Si O Si O O O O O O O Si Si Si O Si O Si Si O Si O O O O Si O Si Si O O O O O O Si O O Hf O O Hf Hf Hf Hf O Hf O O Hf O Hf Hf Hf Hf O Hf O O O Hf O O Hf Hf O O O O O O O O O O O Hf Hf O O O O O Hf O Hf Hf O Hf Hf O O O Hf O O O O O O O Hf O O O O O O O O La O Eu Eu Eu O La O O Eu O O O O O O O Eu Eu", "tags": "01110011101001001010010001100110000011100011000111010000011110111111101121121222211212222111122112211222212212121121222121121112222112111112121111111111111111111111", "positions_angstrom": [[3.092, 1.121, 7.428], [1.814, 8.651, 16.679], [5.024, 6.176, 9.883], [6.426, 9.165, 10.79], [2.183, 6.984, 5.637], [3.866, 6.94, 7.678], [1.672, 2.694, 8.628], [10.471, 7.373, 10.236], [0.574, 7.875, 15.956], [9.058, 6.115, 8.346], [2.483, 1.586, 11.091], [5.565, 9.463, 7.27], [1.804, 0.98, 8.394], [0.277, 4.766, 9.562], [3.583, 2.873, 5.614], [0.832, 9.074, 6.276], [8.591, 1.374, 10.296], [8.568, 6.41, 6.836], [2.04, 0.5, 9.904], [7.041, 9.083, 7.832], [3.903, 4.361, 7.911], [9.607, 8.438, 12.543], [1.005, 6.893, 7.949], [4.42, 4.039, 6.397], [9.868, 6.897, 5.947], [5.892, 7.88, 11.565], [5.524, 1.456, 10.631], [9.535, 0.22, 5.268], [8.294, 2.97, 7.897], [6.515, 1.703, 11.949], [5.379, 10.36, 10.381], [8.001, 0.454, 5.8], [0.483, 0.132, 6.002], [3.167, 1.306, 5.823], [6.786, 10.088, 5.062], [8.024, 4.979, 6.213], [2.31, 7.467, 12.964], [0.978, 6.558, 12.505], [8.81, 4.383, 12.011], [7.524, 7.674, 7.078], [7.779, 2.079, 5.622], [0.487, 0.898, 7.449], [7.141, 8.79, 9.392], [7.768, 4.059, 13.193], [7.997, 10.326, 7.33], [5.934, 3.531, 6.604], [3.774, 6.914, 6.033], [7.912, 2.678, 9.488], [1.66, 3.94, 9.633], [1.802, 8.95, 13.309], [7.532, 3.424, 6.546], [3.375, 7.356, 11.728], [3.947, 5.738, 8.784], [5.308, 9.598, 5.673], [4.627, 8.132, 5.322], [0.841, 7.464, 6.425], [4.285, 0.281, 5.256], [6.303, 2.282, 9.459], [7.499, 9.876, 11.772], [8.76, 1.019, 13.179], [8.03, 0.923, 11.768], [4.343, 5.45, 5.569], [10.482, 6.286, 9.059], [4.831, 6.639, 11.464], [8.249, 3.862, 10.537], [8.981, 5.97, 11.815], [1.824, 3.111, 11.052], [2.681, 5.225, 9.715], [8.718, 2.08, 17.308], [1.712, 0.873, 5.191], [10.076, 7.146, 11.797], [4.058, 2.025, 10.914], [4.035, 3.12, 21.795], [9.419, 6.868, 19.711], [2.398, 4.614, 20.128], [9.235, 8.367, 23.75], [7.278, 8.806, 17.18], [10.532, 3.116, 23.378], [2.621, 8.368, 22.277], [5.284, 3.116, 23.38], [6.756, 10.116, 21.988], [10.43, 0.915, 17.339], [2.12, 1.022, 12.499], [9.284, 6.615, 21.792], [9.127, 10.124, 19.794], [9.235, 1.369, 23.75], [10.532, 6.615, 23.378], [10.533, 10.115, 23.379], [7.869, 1.366, 22.274], [1.386, 2.895, 19.606], [6.239, 7.159, 16.543], [6.526, 2.145, 16.951], [8.024, 8.965, 15.308], [9.284, 10.115, 21.792], [3.986, 8.369, 23.753], [7.267, 5.433, 17.114], [8.971, 9.907, 17.802], [3.986, 4.873, 23.754], [2.62, 4.869, 22.278], [2.705, 6.278, 19.037], [0.908, 3.876, 15.371], [1.176, 4.866, 23.8], [3.986, 1.369, 23.752], [9.236, 4.868, 23.751], [1.507, 6.618, 21.989], [6.438, 0.127, 16.672], [9.286, 3.116, 21.792], [6.429, 8.365, 23.798], [10.405, 0.854, 15.382], [6.757, 3.116, 21.989], [4.864, 6.206, 18.895], [5.283, 10.115, 23.379], [2.942, 3.047, 16.383], [10.325, 1.339, 19.464], [6.428, 1.366, 23.801], [3.321, 8.148, 20.002], [1.506, 3.116, 21.991], [1.507, 10.118, 21.99], [7.87, 4.866, 22.274], [7.715, 8.298, 20.157], [2.619, 1.368, 22.278], [5.352, 7.625, 20.038], [2.694, 4.974, 17.354], [7.869, 8.367, 22.275], [3.008, 10.514, 14.042], [8.261, 5.001, 20.153], [2.94, 1.742, 14.942], [4.035, 10.118, 21.794], [5.283, 6.616, 23.378], [6.756, 6.616, 21.987], [4.035, 6.619, 21.794], [5.611, 8.995, 18.662], [10.34, 3.907, 18.749], [1.178, 8.367, 23.802], [8.512, 6.944, 17.876], [1.332, 9.831, 17.716], [8.619, 3.1, 19.4], [3.677, 4.221, 14.86], [2.808, 7.567, 17.375], [1.178, 1.366, 23.802], [7.85, 1.326, 20.146], [6.428, 4.865, 23.8], [4.535, 2.193, 17.306], [0.707, 6.423, 18.853], [8.789, 4.817, 16.048], [1.882, 4.324, 13.362], [5.047, 5.411, 12.454], [9.275, 2.898, 14.725], [10.067, 9.303, 14.44], [5.701, 3.759, 13.806], [2.846, 6.629, 14.223], [3.56, 10.39, 18.765], [7.036, 3.71, 18.228], [6.907, 2.177, 15.019], [4.184, 6.199, 15.987], [2.847, 9.465, 15.733], [4.812, 10.216, 13.562], [5.958, 4.568, 15.899], [10.159, 3.734, 12.662], [1.635, 2.146, 17.698], [10.302, 8.586, 19.981], [2.609, 1.403, 20.15], [0.252, 5.558, 16.82], [6.774, 0.017, 14.344]]}, "run_times": ["melt and quench of 2 cells with the learned potential PET-MAD, 64 runs (164 atoms): 1,841 to 7,386 s each on 4 vCPUs (AMD EPYC, Intel Xeon).", "r²SCAN relaxation in VASP, 128 runs (164 atoms): 1,684 to 7,032 s each on 16 vCPUs (AMD EPYC, Intel Xeon).", "HSE06 single point in VASP, 4 runs (164 atoms): 1,469 to 5,395 s each on 16 vCPUs (AMD EPYC, Intel Xeon)."]}